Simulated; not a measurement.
{"formula": "YCrS3", "space_group": "Pnma", "property": "band gap and magnetic moments under pressure", "method": {"name": "r²SCAN, from cells of slightly less and more volume with the shape and atoms relaxed, at 0 K", "program": "dft", "known_error": "In our tests of r²SCAN on nine mostly stiff crystals without moments, the gap's dE/d ln V was on average 1.0 eV from the measured one and its dE/dP 7 meV per GPa, though a soft crystal's error per GPa can be many times that, and those tests say nothing of a magnet's slopes."}, "notes": ["The remaining notes are on the crystal's structure and ground state.", "r²SCAN can choose the wrong magnetic order, or give one to a crystal that really has none."], "caution": "The crystal's structure or ground state is in some doubt; see the notes after the results.", "structure": {"cell": {"a": 6.785, "b": 9.063, "c": 6.201}, "sites": [["Y", "4c", 0.1023, 0.25, 0.4594], ["Cr", "4a", 0, 0, 0], ["S", "4c", 0.4679, 0.25, 0.6268], ["S", "8d", 0.1876, 0.5582, 0.6778]], "relaxed_in": "r²SCAN", "starting_structure": "a calculated one from the Alexandria database"}, "values": {"gap_slope_with_pressure_meV_per_GPa": 12.6, "gap_slope_with_log_volume_eV": -1.13, "least_direct_gap_slope_with_log_volume_eV": -1.13, "log_moment_slope_with_log_volume": 0.35, "hydrostatic_bulk_modulus_GPa": 89.6}, "ground_state": {"method": "r²SCAN", "program": "dft", "energy_above_hull_meV_per_atom": 19, "band_gap_eV": 0.87, "magnetic_order": "ferromagnetic", "kind_of_order_is_decided_in_this_method": false}, "notes_on_the_results": {"notes": ["With 2% less and more volume (steps of 0.02 in ln V), and the shape and atoms relaxed, in the same magnetic order, the pressure changes by +1.86 and −1.72 GPa, which is a bulk modulus of 89.6 GPa. Each 1% of volume changes a by 0.19%, b by 0.36% and c by 0.45%.", "The r²SCAN gap changes by +22 meV when squeezed and by −23 meV when stretched, so dE/d ln V is −1.13 eV and dE/dP is 12.6 meV per GPa.", "The gap stays direct, so the least direct gap has nearly the same slope.", "The integral of the spin density's size, which is 0.68 μB per atom, changes by −0.67% when squeezed and by +0.72% when stretched, so d ln m/d ln V is 0.35. The net moment doesn't change.", "The remaining notes are on the crystal's structure and ground state.", "The magnetic order is undecided, since the lowest states are too close to rank with confidence.", "The gap depends on the order: in r²SCAN and on the same k-points, another state, with opposed spins and no net moment, has a gap that is 0.23 eV wider.", "Without a U, the gap in r²SCAN of a compound with moments on an open d shell can be several times too narrow."]}, "run_times": {"this_property": ["r²SCAN relaxation in a fixed cell, 8 runs (20 atoms, 96 k-points, spin-polarised): from 18 s (1 step) to 34 s (4 steps) on 16 vCPUs (AMD EPYC), summing to 3.6 min.", "r²SCAN single point with band energies, 3 runs (20 atoms, 96 k-points, bands at 49 k-points, spin-polarised): 20 to 22 s each on 16 vCPUs (AMD EPYC), summing to 64 s.", "Together these used 74 vCPU-minutes."]}}